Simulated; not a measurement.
{"formula": "RbPbAsCl6", "space_group": "P312", "property": "relaxed structure and formation energy", "method": {"name": "r²SCAN+rVV10", "program": "dft"}, "notes": ["A learned potential took the relaxation's first steps, and DFT finished it. No distortion of lower symmetry was looked for, except any that an order of spins or orbitals brings, so the crystal may be unstable against one.", "The values with spin–orbit coupling rest on a further run, with no atom moved. All the others leave it out. In our tests on four compounds of Pb, formation energies lay 0.12 eV per atom below measured enthalpies on average without the coupling, and 0.03 below with it.", "The hull is built from a list of measured and predicted phases of these elements, in the same method. Most of those were relaxed by a learned potential and then loosely by DFT, which in a few left the potential's cell as it was.", "Without spin–orbit coupling, which lowers free atoms of Tl, Pb, Bi and Po, the cohesive energy is too high.", "The formation energy is relative to bcc Rb, fcc Pb, grey As and Cl₂ molecules.", "Our list of phases has no other structure of this formula, so none was compared.", "Without spin–orbit coupling, the gap in r²SCAN+rVV10 of a halide of Tl or Pb is typically about 10% too narrow.", "With spin–orbit coupling a gap in r²SCAN+rVV10 is usually too narrow, so it needn't be nearer the real one than the gap without."], "structure": {"cell": {"a": 7.077, "c": 6.743}, "sites": [["Rb", "1a", 0, 0, 0], ["Pb", "1d", "1/3", "2/3", 0.5], ["As", "1f", "2/3", "1/3", 0.5], ["Cl", "6l", 0.3894, 0.0402, 0.721]], "relaxed_in": "r²SCAN+rVV10", "before_relaxation": {"source": "a calculated one from the Alexandria database", "space_group": "P312", "cell": {"a": 7.167, "c": 7.136}, "sites": [["Rb", "1a", 0, 0, 0], ["Pb", "1d", "1/3", "2/3", 0.5], ["As", "1f", "2/3", "1/3", 0.5], ["Cl", "6l", 0.3889, 0.0413, 0.7092]]}}, "values": {"formation_energy_eV_per_atom": -1.326, "energy_above_hull_meV_per_atom": 103, "cohesive_energy_eV_per_atom": 2.98, "band_gap_eV": 3.36, "gap_is_direct": true, "least_direct_gap_eV": 3.36, "density_g_per_cm3": 3.29, "volume_Å3_per_atom": 32.5, "magnetic_order": "none", "formation_energy_with_spin_orbit_eV_per_atom": -1.29, "band_gap_with_spin_orbit_eV": 3.14, "least_direct_gap_with_spin_orbit_eV": 3.14, "dimensions_of_bonding": 3, "is_polar": false, "nearest_neighbours_Å": {"As–Cl": 2.51, "Pb–Cl": 2.88, "Rb–Cl": 3.23}, "neighbours": {"Rb": "6 Cl at 3.23 Å [RbCl₆ octahedron, angles 85 to 97°]", "Pb": "6 Cl at 2.88 Å [PbCl₆ octahedron, angles 75 to 96°]", "As": "6 Cl at 2.51 Å [AsCl₆ octahedron, angles 88 to 95°]", "Cl": "1 As at 2.51 Å, 1 Pb at 2.88 Å and 1 Rb at 3.23 Å"}, "lowest_mixture_of_other_formulas": [{"formula": "Rb3As2Cl9", "space_group": "P-3m1", "share_of_atoms": 0.518, "formation_energy_eV_per_atom": -1.555, "structure_is_from": "OQMD"}, {"formula": "PbCl2", "space_group": "Pnma", "share_of_atoms": 0.333, "formation_energy_eV_per_atom": -1.464, "structure_is_from": "the Materials Project"}, {"formula": "AsCl3", "space_group": "P2_12_12_1", "share_of_atoms": 0.148, "formation_energy_eV_per_atom": -0.905, "structure_is_from": "the Materials Project"}], "energy_above_that_mixture_meV_per_atom": 103}, "notes_on_the_results": {"notes": ["Through its 6 Cl, Pb shares edges with 3 As. Through its 6 Cl, As shares edges with 3 Pb. That count leaves out Rb.", "No moments survive from a start with parallel spins.", "The band gap is direct, at A."], "on_the_method": {"known_error": "On compounds with a large volume per atom in our tests, it missed measured formation enthalpies by 0.06 eV per atom and volumes by 1.7% on average. Its competing phases and elements may have used any of our builds. Put on one zero, their energies agreed within 0.13 meV per atom in nine of ten, but about one magnetic run in fifty ended in another state."}}, "run_times": {"relaxation_and_ground_state": ["The learned potential PET-MAD, first guess at the structure, which DFT may not use (9 atoms): 7 s on 4 vCPUs (Intel Xeon).", "r²SCAN+rVV10 single point, 3 runs (9 atoms): from 6 s (3×3×3 k-mesh) to 21 s (4×4×4 k-mesh, spin-polarised) on 4 vCPUs (Intel Xeon), summing to 38 s.", "r²SCAN+rVV10 relaxation (9 atoms, 4×4×4 k-mesh, 6 steps): 18 s on 4 vCPUs (Intel Xeon).", "r²SCAN+rVV10 single point with band energies, 2 runs (9 atoms, 4×4×4 k-mesh): 10 s (bands at 3 k-points) and 18 s (bands at 34 k-points) on 4 vCPUs (Intel Xeon).", "r²SCAN+rVV10+SOC single point with band energies, 2 runs (9 atoms, 3×3×3 k-mesh): 6 s (with a search for the band edges over many further k-points) and 12 s (bands at 9 k-points) on 16 vCPUs (Intel Xeon).", "Together these used 11 vCPU-minutes."]}}